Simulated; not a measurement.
{"material": "amorphous Ta₅₆Si₄₄ oxide", "family": "amorphous high-κ oxides", "design": {"base": "Ta", "second": "Si", "second_percent": 44, "third": null, "third_percent": 0, "fourth": null, "fourth_percent": 0, "nitrogen": 0}, "nominal_atomic_percent": {"O": 69.51, "Si": 13.41, "Ta": 17.07}, "method": "One cell of this glass, which learned potentials quenched from the melt and DFT then relaxed. One cell's values scatter about the glass's. Springs kept the hot anions from pairing. So fast a quench leaves more disorder than a real glass has, and the composition may really crystallise or unmix. VASP then calculated the cells in r²SCAN+rVV10 at one k-point, without spin. A cell counts as relaxed if no force is over 0.15 eV/Å. A learned potential proposes how the ions follow a strain or a field, and directions in which it slides are pinned. That can leave one cell's modulus a fifth too high. The moduli are Voigt's averages, an upper bound. Neighbours are counted within 1.32 times the cation's usual distance to its three nearest anions, and their means are over the cations. The mean bond length averages each kind of bond's median. The formation energy is from the elements' crystals and molecules, whose runs had their own cutoff and k-meshes, with no correction. The electrons' responses are plain r²SCAN's. The spectrum is of independent electrons on a finer mesh, with the empty bands raised by HSE06's shift. Tauc's line is fitted where α is 30,000 to 200,000 per cm, and no gap is given where it ends well below the cells' lowest transitions. The index is at 633 nm, from ε∞ in a finite field, with that spectrum's dispersion.", "check_against_measurements": {"summary": "Against measurements on dense films and bulk glasses of oxides and oxynitrides, this method's mean error, and its root-mean-square error in a change, were: density 1% low and 5% (45 cases); Young's modulus 18% low and 21% (29 cases); index 1% high and 3% (34 cases); dielectric constant κ 3% low and 37% (76 cases); Tauc gap 13% low and 23% (31 cases, and 1 with no value). Over amorphous materials of all sorts, they were 1% high and 2% for 50 bond lengths, and 1% high and 13% for 53 coordination numbers. No formation energy or thermal conductivity was compared.", "properties": {"density": {"bar": "met", "least_change_taken_as_resolved": "12%"}, "Young's modulus": {"bar": "missed, with an error in a change of 21% (23% among films), against a bar of 11% and 64% for predicting no change", "least_change_taken_as_resolved": "26%"}, "refractive index": {"bar": "missed, with an error in a change of 4.1% among films, against a bar of 3.5% and 19% for predicting no change", "least_change_taken_as_resolved": "7%"}, "dielectric constant κ": {"bar": "missed, with an error in a change of 37% (45% among films), against a bar of 15% and 90% for predicting no change", "least_change_taken_as_resolved": "57%"}, "Tauc gap": {"bar": "missed, with an error in a change of 23%, against a bar of 9% and 39% for predicting no change", "least_change_taken_as_resolved": "26%"}, "mean bond length": {"bar": "missed, with an error in a change of 2.7% among films, against a bar of 2% and 22% for predicting no change", "least_change_taken_as_resolved": "4%"}, "mean coordination number": {"bar": "missed, with an error in a change of 13% (15% among films), against a bar of 10% and 69% for predicting no change", "least_change_taken_as_resolved": "17%"}}}, "atoms_in_the_cell": {"O": 68, "Si": 14, "Ta": 16}, "density_g_per_cm3": 5.099, "youngs_modulus_gpa": 64.6, "mean_coordination": 4.733, "mean_bond_length_angstrom": 1.808, "formation_energy_ev_per_atom": -2.998, "static_dielectric_constant": 8.746, "refractive_index": 1.793, "tauc_gap_ev": 5.028, "bulk_modulus_gpa": 33.493, "shear_modulus_gpa": 27.407, "electronic_dielectric_constant": 3.119, "hse06_gap_between_levels_at_gamma_ev": 5.14, "failures": [], "structure_from_the_learned_potential": {"cubic_cell_side_angstrom": 11.279, "positions_angstrom": {"O": [[8.638, 10.081, 10.552], [0.565, 0.471, 10.696], [9.897, 10.115, 2.818], [4.292, 0.173, 10.009], [0.936, 8.354, 7.089], [2.559, 2.512, 6.246], [7.449, 2.067, 2.436], [2.477, 10.224, 0.356], [4.076, 8.845, 8.938], [10.008, 9.592, 5.272], [2.763, 6.915, 6.084], [7.603, 2.685, 7.609], [5.024, 2.891, 6.889], [9.764, 7.556, 3.503], [6.372, 9.749, 8.903], [7.887, 8.68, 6.958], [0.516, 6.175, 4.74], [10.098, 2.101, 3.166], [7.579, 9.643, 1.674], [11.044, 9.621, 0.505], [0.22, 3.463, 10.773], [4.725, 9.358, 6.359], [5.652, 0.33, 6.901], [4.83, 9.585, 3.415], [5.92, 4.489, 2.322], [9.662, 1.984, 9.092], [8.149, 5.656, 2.84], [4.679, 6.111, 9.736], [2.997, 11.202, 7.688], [8.094, 0.927, 5.515], [0.433, 0.964, 5.085], [7.559, 7.611, 9.578], [9.292, 0.906, 0.988], [5.418, 8.419, 0.03], [6.07, 7.241, 2.234], [8.605, 10.899, 7.782], [2.353, 5.019, 10.4], [5.624, 1.128, 4.437], [7.382, 5.706, 0.44], [1.19, 1.982, 8.216], [6.617, 3.408, 4.863], [1.459, 1.835, 2.834], [10.021, 3.729, 7.134], [2.403, 6.849, 8.658], [3.338, 4.482, 8.005], [6.822, 9.867, 5.067], [3.045, 0.002, 5.178], [3.121, 1.433, 0.76], [0.723, 8.609, 3.448], [1.194, 9.488, 9.496], [2.264, 3.848, 1.432], [0.636, 5.666, 7.226], [5.057, 6.902, 4.923], [7.542, 7.259, 4.85], [10.175, 8.875, 8.566], [4.947, 10.778, 1.157], [1.677, 6.807, 1.11], [4.072, 2.561, 2.875], [8.67, 4.335, 9.375], [3.76, 4.614, 5.351], [0.376, 3.487, 4.703], [9.31, 5.425, 5.151], [5.846, 7.196, 7.582], [0.212, 5.231, 2.327], [2.917, 6.363, 3.517], [0.387, 10.877, 7.373], [9.109, 3.466, 1.027], [10.504, 5.853, 11.191]], "Si": [[6.783, 5.827, 1.983], [9.011, 2.157, 1.996], [8.697, 6.492, 4.104], [0.347, 9.443, 8.109], [10.47, 9.002, 3.826], [2.718, 2.419, 1.986], [1.665, 6.94, 7.243], [1.027, 10.182, 10.924], [3.635, 6.182, 4.969], [0.279, 2.065, 3.92], [3.634, 3.648, 6.655], [3.234, 5.58, 9.196], [3.72, 0.011, 0.248], [8.985, 3.193, 8.22]], "Ta": [[1.094, 5.078, 0.55], [5.802, 9.118, 1.729], [8.97, 4.891, 11.123], [1.145, 6.755, 3.017], [0.153, 1.975, 9.694], [8.337, 9.224, 8.854], [6.201, 8.023, 5.968], [9.319, 10.328, 1.004], [6.533, 1.94, 6.24], [1.737, 0.801, 6.547], [4.619, 10.532, 8.367], [8.438, 10.409, 5.994], [10.967, 4.833, 5.796], [5.606, 7.764, 9.481], [4.795, 10.694, 4.938], [5.914, 2.819, 3.271]]}}, "structure_relaxed_by_dft": {"cubic_cell_side_angstrom": 11.254, "positions_angstrom": {"O": [[8.639, 10.048, 10.528], [0.53, 0.418, 10.696], [9.913, 10.154, 2.834], [4.276, 0.153, 9.983], [0.967, 8.348, 7.05], [2.538, 2.503, 6.239], [7.416, 2.051, 2.428], [2.475, 10.176, 0.366], [4.064, 8.78, 8.904], [10.02, 9.561, 5.283], [2.804, 6.879, 6.082], [7.589, 2.632, 7.605], [5.008, 2.875, 6.905], [9.84, 7.569, 3.452], [6.361, 9.709, 8.877], [7.877, 8.66, 6.93], [0.541, 6.195, 4.748], [10.058, 2.114, 3.156], [7.58, 9.61, 1.697], [11.023, 9.519, 0.532], [0.211, 3.448, 10.788], [4.716, 9.307, 6.347], [5.614, 0.31, 6.874], [4.796, 9.553, 3.414], [5.903, 4.5, 2.35], [9.669, 1.965, 9.069], [8.16, 5.723, 2.763], [4.673, 6.075, 9.728], [2.967, 11.133, 7.666], [8.083, 0.933, 5.487], [0.406, 0.966, 5.081], [7.57, 7.558, 9.544], [9.271, 0.902, 0.973], [5.444, 8.419, 0.009], [6.012, 7.235, 2.236], [8.58, 10.881, 7.769], [2.322, 5.011, 10.39], [5.597, 1.128, 4.44], [7.285, 5.711, 0.407], [1.208, 1.961, 8.221], [6.603, 3.392, 4.865], [1.435, 1.818, 2.814], [9.976, 3.731, 7.103], [2.398, 6.842, 8.647], [3.316, 4.478, 7.991], [6.792, 9.871, 5.062], [3.012, 0.003, 5.178], [3.08, 1.433, 0.731], [0.801, 8.665, 3.493], [1.19, 9.43, 9.484], [2.247, 3.856, 1.436], [0.645, 5.654, 7.213], [5.097, 6.841, 4.896], [7.575, 7.349, 4.754], [10.151, 8.822, 8.525], [4.935, 10.774, 1.168], [1.636, 6.834, 1.113], [4.046, 2.537, 2.86], [8.63, 4.308, 9.352], [3.761, 4.576, 5.326], [0.378, 3.492, 4.684], [9.299, 5.461, 5.1], [5.846, 7.161, 7.549], [0.22, 5.238, 2.352], [2.929, 6.356, 3.502], [0.353, 10.859, 7.388], [9.062, 3.477, 1.022], [10.45, 5.852, 11.178]], "Si": [[6.746, 5.836, 1.966], [8.976, 2.153, 1.975], [8.72, 6.536, 4.042], [0.351, 9.405, 8.092], [10.51, 9.035, 3.825], [2.691, 2.416, 1.969], [1.68, 6.924, 7.218], [1.016, 10.109, 10.923], [3.656, 6.148, 4.947], [0.264, 2.067, 3.906], [3.621, 3.633, 6.651], [3.213, 5.565, 9.194], [3.699, 0.01, 0.251], [8.969, 3.167, 8.208]], "Ta": [[1.049, 5.078, 0.568], [5.787, 9.106, 1.724], [8.9, 4.905, 11.093], [1.155, 6.792, 3.025], [0.173, 1.949, 9.707], [8.319, 9.197, 8.837], [6.206, 8.009, 5.937], [9.307, 10.292, 1.014], [6.512, 1.93, 6.224], [1.707, 0.797, 6.547], [4.597, 10.479, 8.344], [8.434, 10.394, 5.975], [10.937, 4.836, 5.777], [5.608, 7.715, 9.446], [4.764, 10.668, 4.932], [5.885, 2.813, 3.261]]}}, "run_times": ["melt and quench on the learned potential PET-MAD-S 1.6 (with VASP's single points, to correct its pressure), 6 runs (98 to 102 atoms): 6,435 to 11,784 s each on 4 vCPUs (AMD EPYC).", "r²SCAN+rVV10 relaxation in VASP, 6 runs (98 to 102 atoms): 478 to 1,352 s each on 16 vCPUs (AMD EPYC).", "r²SCAN response to a field in VASP, 4 runs (98 to 102 atoms): 1,201 to 3,698 s each on 16 vCPUs (AMD EPYC, Intel Xeon).", "r²SCAN+rVV10 force constants in VASP, 4 runs (98 to 102 atoms): 814 to 1,143 s each on 16 vCPUs (AMD EPYC).", "r²SCAN+rVV10 elastic constants in VASP, 6 runs (98 to 102 atoms): 890 to 1,571 s each on 16 vCPUs (AMD EPYC, Intel Xeon).", "HSE06 levels in VASP, 4 runs (98 to 102 atoms): 170 to 299 s each on 16 vCPUs (AMD EPYC, Intel Xeon).", "r²SCAN optical spectrum in VASP, 4 runs (98 to 102 atoms): 394 to 1,094 s each on 16 vCPUs (AMD EPYC).", "r²SCAN response to a field in VASP (again, by damped steps, as the Born charges had missed their sum rule), 3 runs (98 to 102 atoms): 2,968 to 4,020 s each on 16 vCPUs (AMD EPYC, Intel Xeon)."]}